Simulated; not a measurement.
{"material": "amorphous Ba₀.₇Al₀.₃O₁.₁₅ on GaN", "family": "amorphous insulators on GaN and silicon carbide", "design": {"channel": "GaN", "host": "Ba", "guest": "Al", "share": 0.3, "nitrogen": 0}, "what": "one periodic stack of amorphous Ba₀.₇Al₀.₃O₁.₁₅ and GaN(0001), with two interfaces", "formula": "Al14Ba33Ga120H18N120O63", "method": "Quenched from the melt with the learned potential PET-MAD, and partly relaxed in r²SCAN with the channel's inner planes held. The barriers use this stack's line-up, HSE06 edges for the channel, and dielectric-dependent PBE0 edges for the vibrating glass. The channel is two mirrored halves, whose backs are capped with hydrogen and face each other across a gap.", "check_against_measurements": {"summary": "Barriers for holes were compared with 18 photoemission values from three groups, mostly of simple oxides on GaN. A change of insulator within one group's values was 0.63 eV off, against 1.03 eV for predicting no change, but among the metal oxides alone it was hardly better than predicting no change. Barriers for electrons failed the same check (1.6 eV off, no better than no change), and oxynitrides, the interface's own dipole and the other properties are unchecked.", "properties": {"barrier for holes": {"bar": "missed, with an error in a change of 0.63 eV, where 0.5 was allowed and predicting no change gives 1.03", "least_change_taken_as_resolved": "0.65 eV"}}, "failed": {"barrier for electrons": "an error in a change of 1.63 eV, against a bar of 0.50 and 1.60 for predicting no change"}}, "known_limit": "Against 12 measured cases on GaN and SiC, ten of this method's conduction edges were within about 0.8 eV, as often high as low. MgO's was about 3 eV too low, and that of an oxide of Al and Ti 1.5 eV too high. So a change in the barrier for electrons between insulators was no better than predicting none.", "caveats": ["By our own rule, a cell is partly crystallised if its cations' strongest Bragg peak is over half a perfect crystal's. Glassy ones have 0.15 to 0.4 of it, and some lie between.", "The hybrid's gaps of these glasses can miss those of real films by about 2 eV either way. Silica's is 9.9 eV against a measured 8.9 (Afanas'ev and Stesmans, 2000), and MgO's barriers on GaN are 2.3 eV for holes and 0.1 for electrons, against a measured 1.2 and 2.8 (Supardan and colleagues, 2019)."], "quench_ps": 13.8, "partly_crystallised": false, "strongest_bragg_peak_of_the_cations": 0.234, "barriers_ev": {"electrons": 1.618, "holes": -0.047}, "r2scan_gap_at_one_k_point_ev": 1.305, "largest_force_left_ev_angstrom": 0.263, "structure_from_learned_potential": {"lattice_angstrom": [[9.567, 5.524, 0.0], [-9.567, 5.524, 0.0], [0.0, 0.0, 50.853]], "sites_fractional": [["Ga", 0.0069, 0.509, 0.554], ["Ga", 0.1701, 0.833, 0.5516], ["Ga", 0.999, 0.9983, 0.5432], ["Ga", 0.1603, 0.3276, 0.5529], ["Ga", 0.3472, 0.6714, 0.5554], ["Ga", 0.3361, 0.1646, 0.5517], ["Ga", 0.4949, 0.4955, 0.5419], ["Ga", 0.6845, 0.8309, 0.5514], ["Ga", 0.5076, 0.0039, 0.5536], ["Ga", 0.6725, 0.3483, 0.5566], ["Ga", 0.8267, 0.6805, 0.5501], ["Ga", 0.8302, 0.1633, 0.5535], ["N", 0.1789, 0.6706, 0.5403], ["N", 0.338, 0.9994, 0.539], ["N", 0.1695, 0.1658, 0.5387], ["N", 0.3272, 0.4963, 0.5393], ["N", 0.515, 0.8384, 0.5411], ["N", 0.5011, 0.3311, 0.5391], ["N", 0.6582, 0.6604, 0.5353], ["N", 0.8353, 0.0025, 0.537], ["N", 0.669, 0.1771, 0.5413], ["N", 0.8378, 0.5128, 0.5409], ["N", 0.0038, 0.8331, 0.5378], ["N", 0.9973, 0.3344, 0.5405], ["Ga", 0.1682, 0.6665, 0.5016], ["Ga", 0.3343, 0.9992, 0.5009], ["Ga", 0.1693, 0.169, 0.4998], ["Ga", 0.3294, 0.5003, 0.5001], ["Ga", 0.5014, 0.8341, 0.5019], ["Ga", 0.5013, 0.3302, 0.5], ["Ga", 0.6676, 0.668, 0.4979], ["Ga", 0.8313, 0.001, 0.4991], ["Ga", 0.6667, 0.1683, 0.5022], ["Ga", 0.8338, 0.5005, 0.5019], ["Ga", 0.0012, 0.8313, 0.4992], ["Ga", 0.9987, 0.3334, 0.5017], ["N", 0.0, 0.5, 0.4881], ["N", 0.1667, 0.8333, 0.4881], ["N", 0.0, 0.0, 0.4881], ["N", 0.1667, 0.3333, 0.4881], ["N", 0.3333, 0.6667, 0.4881], ["N", 0.3333, 0.1667, 0.4881], ["N", 0.5, 0.5, 0.4881], ["N", 0.6667, 0.8333, 0.4881], ["N", 0.5, 0.0, 0.4881], ["N", 0.6667, 0.3333, 0.4881], ["N", 0.8333, 0.6667, 0.4881], ["N", 0.8333, 0.1667, 0.4881], ["Ga", 0.0, 0.5, 0.4496], ["Ga", 0.1667, 0.8333, 0.4496], ["Ga", 0.0, 0.0, 0.4496], ["Ga", 0.1667, 0.3333, 0.4496], ["Ga", 0.3333, 0.6667, 0.4496], ["Ga", 0.3333, 0.1667, 0.4496], ["Ga", 0.5, 0.5, 0.4496], ["Ga", 0.6667, 0.8333, 0.4496], ["Ga", 0.5, 0.0, 0.4496], ["Ga", 0.6667, 0.3333, 0.4496], ["Ga", 0.8333, 0.6667, 0.4496], ["Ga", 0.8333, 0.1667, 0.4496], ["N", 0.1667, 0.6667, 0.437], ["N", 0.3333, 1.0, 0.437], ["N", 0.1667, 0.1667, 0.437], ["N", 0.3333, 0.5, 0.437], ["N", 0.5, 0.8333, 0.437], ["N", 0.5, 0.3333, 0.437], ["N", 0.6667, 0.6667, 0.437], ["N", 0.8333, 1.0, 0.437], ["N", 0.6667, 0.1667, 0.437], ["N", 0.8333, 0.5, 0.437], ["N", 0.0, 0.8333, 0.437], ["N", 1.0, 0.3333, 0.437], ["Ga", 0.1667, 0.6667, 0.3985], ["Ga", 0.3333, 1.0, 0.3985], ["Ga", 0.1667, 0.1667, 0.3985], ["Ga", 0.3333, 0.5, 0.3985], ["Ga", 0.5, 0.8333, 0.3985], ["Ga", 0.5, 0.3333, 0.3985], ["Ga", 0.6667, 0.6667, 0.3985], ["Ga", 0.8333, 1.0, 0.3985], ["Ga", 0.6667, 0.1667, 0.3985], ["Ga", 0.8333, 0.5, 0.3985], ["Ga", 0.0, 0.8333, 0.3985], ["Ga", 1.0, 0.3333, 0.3985], ["N", 0.0, 0.5, 0.3859], ["N", 0.1667, 0.8333, 0.3859], ["N", 0.0, 0.0, 0.3859], ["N", 0.1667, 0.3333, 0.3859], ["N", 0.3333, 0.6667, 0.3859], ["N", 0.3333, 0.1667, 0.3859], ["N", 0.5, 0.5, 0.3859], ["N", 0.6667, 0.8333, 0.3859], ["N", 0.5, 0.0, 0.3859], ["N", 0.6667, 0.3333, 0.3859], ["N", 0.8333, 0.6667, 0.3859], ["N", 0.8333, 0.1667, 0.3859], ["Ga", 0.0, 0.5, 0.3475], ["Ga", 0.1667, 0.8333, 0.3475], ["Ga", 0.0, 0.0, 0.3475], ["Ga", 0.1667, 0.3333, 0.3475], ["Ga", 0.3333, 0.6667, 0.3475], ["Ga", 0.3333, 0.1667, 0.3475], ["Ga", 0.5, 0.5, 0.3475], ["Ga", 0.6667, 0.8333, 0.3475], ["Ga", 0.5, 0.0, 0.3475], ["Ga", 0.6667, 0.3333, 0.3475], ["Ga", 0.8333, 0.6667, 0.3475], ["Ga", 0.8333, 0.1667, 0.3475], ["N", 0.1667, 0.6667, 0.3349], ["N", 0.3333, 1.0, 0.3349], ["N", 0.1667, 0.1667, 0.3349], ["N", 0.3333, 0.5, 0.3349], ["N", 0.5, 0.8333, 0.3349], ["N", 0.5, 0.3333, 0.3349], ["N", 0.6667, 0.6667, 0.3349], ["N", 0.8333, 1.0, 0.3349], ["N", 0.6667, 0.1667, 0.3349], ["N", 0.8333, 0.5, 0.3349], ["N", 0.0, 0.8333, 0.3349], ["N", 1.0, 0.3333, 0.3349], ["H", 0.3333, 1.0, 0.3148], ["H", 0.1667, 0.1667, 0.3148], ["H", 0.3333, 0.5, 0.3148], ["H", 0.5, 0.8333, 0.3148], ["H", 0.6667, 0.6667, 0.3148], ["H", 0.6667, 0.1667, 0.3148], ["H", 0.8333, 0.5, 0.3148], ["H", 0.0, 0.8333, 0.3148], ["H", 1.0, 0.3333, 0.3148], ["Ga", 0.0, 0.4991, 0.0003], ["Ga", 0.1664, 0.83, 0.0015], ["Ga", 0.9999, 0.0006, 0.0003], ["Ga", 0.164, 0.3315, 0.0002], ["Ga", 0.3319, 0.6653, 0.0009], ["Ga", 0.3346, 0.1659, 0.996], ["Ga", 0.4943, 0.4899, 0.0008], ["Ga", 0.666, 0.8301, 0.9973], ["Ga", 0.4989, 0.9994, 0.0083], ["Ga", 0.664, 0.3331, 0.9974], ["Ga", 0.8332, 0.6652, 0.0069], ["Ga", 0.8348, 0.1649, 0.9986], ["N", 0.1667, 0.6644, 0.0133], ["N", 0.3321, 0.0001, 0.0134], ["N", 0.1693, 0.1676, 0.0118], ["N", 0.3303, 0.4984, 0.0133], ["N", 0.5011, 0.8316, 0.0126], ["N", 0.4971, 0.3257, 0.0126], ["N", 0.6631, 0.6632, 0.0119], ["N", 0.8294, 0.9959, 0.0116], ["N", 0.669, 0.1666, 0.012], ["N", 0.8316, 0.4971, 0.0127], ["N", 0.9992, 0.8329, 0.0139], ["N", 0.9976, 0.33, 0.0129], ["Ga", 0.1666, 0.666, 0.0514], ["Ga", 0.3314, 0.0013, 0.0519], ["Ga", 0.1683, 0.1677, 0.0504], ["Ga", 0.3323, 0.499, 0.0513], ["Ga", 0.5003, 0.831, 0.0518], ["Ga", 0.4991, 0.3311, 0.0505], ["Ga", 0.6644, 0.6662, 0.0514], ["Ga", 0.8328, 0.9997, 0.0503], ["Ga", 0.6699, 0.1695, 0.0513], ["Ga", 0.833, 0.4977, 0.0516], ["Ga", 0.001, 0.8349, 0.0522], ["Ga", 0.0003, 0.3326, 0.051], ["N", 0.0, 0.5, 0.0637], ["N", 0.1667, 0.8333, 0.0637], ["N", 0.0, 0.0, 0.0637], ["N", 0.1667, 0.3333, 0.0637], ["N", 0.3333, 0.6667, 0.0637], ["N", 0.3333, 0.1667, 0.0637], ["N", 0.5, 0.5, 0.0637], ["N", 0.6667, 0.8333, 0.0637], ["N", 0.5, 0.0, 0.0637], ["N", 0.6667, 0.3333, 0.0637], ["N", 0.8333, 0.6667, 0.0637], ["N", 0.8333, 0.1667, 0.0637], ["Ga", 0.0, 0.5, 0.1021], ["Ga", 0.1667, 0.8333, 0.1021], ["Ga", 0.0, 0.0, 0.1021], ["Ga", 0.1667, 0.3333, 0.1021], ["Ga", 0.3333, 0.6667, 0.1021], ["Ga", 0.3333, 0.1667, 0.1021], ["Ga", 0.5, 0.5, 0.1021], ["Ga", 0.6667, 0.8333, 0.1021], ["Ga", 0.5, 0.0, 0.1021], ["Ga", 0.6667, 0.3333, 0.1021], ["Ga", 0.8333, 0.6667, 0.1021], ["Ga", 0.8333, 0.1667, 0.1021], ["N", 0.1667, 0.6667, 0.1147], ["N", 0.3333, 1.0, 0.1147], ["N", 0.1667, 0.1667, 0.1147], ["N", 0.3333, 0.5, 0.1147], ["N", 0.5, 0.8333, 0.1147], ["N", 0.5, 0.3333, 0.1147], ["N", 0.6667, 0.6667, 0.1147], ["N", 0.8333, 1.0, 0.1147], ["N", 0.6667, 0.1667, 0.1147], ["N", 0.8333, 0.5, 0.1147], ["N", 0.0, 0.8333, 0.1147], ["N", 1.0, 0.3333, 0.1147], ["Ga", 0.1667, 0.6667, 0.1532], ["Ga", 0.3333, 1.0, 0.1532], ["Ga", 0.1667, 0.1667, 0.1532], ["Ga", 0.3333, 0.5, 0.1532], ["Ga", 0.5, 0.8333, 0.1532], ["Ga", 0.5, 0.3333, 0.1532], ["Ga", 0.6667, 0.6667, 0.1532], ["Ga", 0.8333, 1.0, 0.1532], ["Ga", 0.6667, 0.1667, 0.1532], ["Ga", 0.8333, 0.5, 0.1532], ["Ga", 0.0, 0.8333, 0.1532], ["Ga", 1.0, 0.3333, 0.1532], ["N", 0.0, 0.5, 0.1658], ["N", 0.1667, 0.8333, 0.1658], ["N", 0.0, 0.0, 0.1658], ["N", 0.1667, 0.3333, 0.1658], ["N", 0.3333, 0.6667, 0.1658], ["N", 0.3333, 0.1667, 0.1658], ["N", 0.5, 0.5, 0.1658], ["N", 0.6667, 0.8333, 0.1658], ["N", 0.5, 0.0, 0.1658], ["N", 0.6667, 0.3333, 0.1658], ["N", 0.8333, 0.6667, 0.1658], ["N", 0.8333, 0.1667, 0.1658], ["Ga", 0.0, 0.5, 0.2043], ["Ga", 0.1667, 0.8333, 0.2043], ["Ga", 0.0, 0.0, 0.2043], ["Ga", 0.1667, 0.3333, 0.2043], ["Ga", 0.3333, 0.6667, 0.2043], ["Ga", 0.3333, 0.1667, 0.2043], ["Ga", 0.5, 0.5, 0.2043], ["Ga", 0.6667, 0.8333, 0.2043], ["Ga", 0.5, 0.0, 0.2043], ["Ga", 0.6667, 0.3333, 0.2043], ["Ga", 0.8333, 0.6667, 0.2043], ["Ga", 0.8333, 0.1667, 0.2043], ["N", 0.1667, 0.6667, 0.2169], ["N", 0.3333, 1.0, 0.2169], ["N", 0.1667, 0.1667, 0.2169], ["N", 0.3333, 0.5, 0.2169], ["N", 0.5, 0.8333, 0.2169], ["N", 0.5, 0.3333, 0.2169], ["N", 0.6667, 0.6667, 0.2169], ["N", 0.8333, 1.0, 0.2169], ["N", 0.6667, 0.1667, 0.2169], ["N", 0.8333, 0.5, 0.2169], ["N", 0.0, 0.8333, 0.2169], ["N", 1.0, 0.3333, 0.2169], ["H", 0.3333, 1.0, 0.2369], ["H", 0.1667, 0.1667, 0.2369], ["H", 0.3333, 0.5, 0.2369], ["H", 0.5, 0.8333, 0.2369], ["H", 0.6667, 0.6667, 0.2369], ["H", 0.6667, 0.1667, 0.2369], ["H", 0.8333, 0.5, 0.2369], ["H", 0.0, 0.8333, 0.2369], ["H", 1.0, 0.3333, 0.2369], ["O", 0.9125, 0.239, 0.7254], ["O", 0.4827, 0.7372, 0.7275], ["Ba", 0.9214, 0.3519, 0.6792], ["O", 0.1611, 0.8337, 0.9666], ["Ba", 0.6424, 0.6263, 0.8207], ["O", 0.7075, 0.2394, 0.8984], ["O", 0.651, 0.3234, 0.9628], ["O", 0.5001, 0.5042, 0.7799], ["O", 0.6262, 0.2099, 0.6813], ["O", 0.2082, 0.7192, 0.8788], ["Ba", 0.6454, 0.897, 0.6172], ["Ba", 0.0766, 0.1305, 0.7215], ["O", 0.3851, 0.304, 0.6491], ["O", 0.9815, 0.7092, 0.8473], ["Ba", 0.2895, 0.53, 0.7951], ["Ba", 0.4281, 0.6914, 0.8767], ["O", 0.6145, 0.0265, 0.7417], ["Ba", 0.3746, 0.2385, 0.7998], ["O", 0.6712, 0.3987, 0.5909], ["Ba", 0.108, 0.3069, 0.8706], ["Ba", 0.5732, 0.1478, 0.8539], ["O", 0.3149, 0.0449, 0.8319], ["Al", 0.2403, 0.3098, 0.6628], ["O", 0.9918, 0.3553, 0.9164], ["O", 0.3403, 0.1556, 0.5878], ["O", 0.1598, 0.2969, 0.588], ["Al", 0.329, 0.9971, 0.5987], ["O", 0.0723, 0.5269, 0.7177], ["O", 0.896, 0.8655, 0.6422], ["Al", 0.9922, 0.3444, 0.9507], ["O", 0.2577, 0.3561, 0.6959], ["Al", 0.4794, 0.3902, 0.8594], ["Ba", 0.8531, 0.7232, 0.885], ["O", 0.1041, 0.1291, 0.6627], ["Al", 0.6144, 0.8978, 0.8075], ["Ba", 0.5771, 0.4224, 0.9231], ["O", 0.8337, 0.0928, 0.6514], ["Ba", 0.0865, 0.0482, 0.6109], ["Ba", 0.8626, 0.4748, 0.8125], ["O", 0.9612, 0.5638, 0.6514], ["Ba", 0.2114, 0.0171, 0.8781], ["O", 0.0199, 0.5301, 0.5892], ["Ba", 0.9766, 0.3178, 0.6146], ["Ba", 0.3268, 0.0705, 0.6798], ["O", 0.3113, 0.1198, 0.9609], ["Ba", 0.6445, 0.9694, 0.6917], ["O", 0.5928, 0.5592, 0.8733], ["O", 0.3845, 0.1669, 0.736], ["O", 0.1652, 0.8585, 0.5876], ["Al", 0.0379, 0.3965, 0.7413], ["Ba", 0.6972, 0.729, 0.7547], ["O", 0.1425, 0.9175, 0.7169], ["O", 0.7546, 0.5736, 0.7243], ["Ba", 0.6596, 0.2798, 0.7278], ["Al", 0.3285, 0.49, 0.9531], ["Al", 0.5012, 0.7445, 0.9414], ["O", 0.6513, 0.8183, 0.9615], ["O", 0.002, 0.0604, 0.8792], ["Al", 0.0793, 0.6237, 0.8557], ["O", 0.0021, 0.491, 0.9651], ["O", 0.9478, 0.4206, 0.7685], ["O", 0.2058, 0.4268, 0.6449], ["Ba", 0.8836, 0.0133, 0.9258], ["O", 0.3103, 0.9923, 0.6326], ["O", 0.4924, 0.8053, 0.7813], ["Ba", 0.5825, 0.1063, 0.9374], ["O", 0.4596, 0.8031, 0.656], ["Ba", 0.8877, 0.6383, 0.6116], ["O", 0.7746, 0.9087, 0.7971], ["Ba", 0.9131, 0.7259, 0.686], ["O", 0.0114, 0.9935, 0.9651], ["O", 0.5362, 0.7863, 0.8339], ["O", 0.6313, 0.0643, 0.8106], ["Ba", 0.395, 0.4441, 0.6078], ["Al", 0.4746, 0.8595, 0.7493], ["Ba", 0.1224, 0.678, 0.9274], ["O", 0.956, 0.4437, 0.8659], ["O", 0.8676, 0.9393, 0.6951], ["Al", 0.9199, 0.005, 0.663], ["O", 0.5272, 0.8665, 0.9179], ["Al", 0.2614, 0.9893, 0.7442], ["O", 0.7937, 0.7908, 0.5771], ["Ba", 0.0036, 0.6713, 0.7486], ["Ba", 0.2448, 0.7011, 0.6252], ["O", 0.8547, 0.1813, 0.9623], ["Ba", 0.3014, 0.8571, 0.8057], ["Ba", 0.4286, 0.4265, 0.7323], ["O", 0.1718, 0.9858, 0.7736], ["O", 0.3514, 0.6584, 0.9646], ["O", 0.8621, 0.5376, 0.9095], ["Ba", 0.0007, 0.905, 0.8117], ["O", 0.1577, 0.3576, 0.9622], ["O", 0.4792, 0.9922, 0.5898], ["Ba", 0.3018, 0.6185, 0.6916], ["O", 0.1409, 0.5984, 0.8252], ["O", 0.3417, 0.395, 0.841], ["Al", 0.8705, 0.3923, 0.8974], ["O", 0.4168, 0.5756, 0.9243], ["Ba", 0.5671, 0.2387, 0.6318], ["Al", 0.1478, 0.9715, 0.952], ["O", 0.8654, 0.6774, 0.7896], ["O", 0.1731, 0.3702, 0.7541], ["O", 0.5843, 0.366, 0.8344], ["O", 0.8114, 0.1086, 0.5875], ["O", 0.0849, 0.9071, 0.9208], ["O", 0.4514, 0.4549, 0.9665], ["Ba", 0.816, 0.1397, 0.7731], ["O", 0.3186, 0.8675, 0.751], ["O", 0.3928, 0.6645, 0.5896], ["O", 0.4238, 0.2613, 0.8841]]}, "structure_after_r2scan": {"lattice_angstrom": [[9.567, 5.524, 0.0], [-9.567, 5.524, 0.0], [0.0, 0.0, 50.853]], "sites_fractional": [["Ga", 0.0042, 0.5068, 0.5541], ["Ga", 0.169, 0.8318, 0.5517], ["Ga", 0.992, 0.9922, 0.5464], ["Ga", 0.1585, 0.3248, 0.5532], ["Ga", 0.3441, 0.6705, 0.5554], ["Ga", 0.3332, 0.1618, 0.5519], ["Ga", 0.4942, 0.4945, 0.5427], ["Ga", 0.6829, 0.8325, 0.5512], ["Ga", 0.5057, 0.003, 0.5538], ["Ga", 0.6688, 0.348, 0.5563], ["Ga", 0.8268, 0.6797, 0.5498], ["Ga", 0.828, 0.1624, 0.5533], ["N", 0.1762, 0.6688, 0.5402], ["N", 0.3366, 0.9978, 0.5389], ["N", 0.1644, 0.1606, 0.5393], ["N", 0.3264, 0.4952, 0.5396], ["N", 0.5123, 0.8374, 0.541], ["N", 0.4975, 0.329, 0.5388], ["N", 0.657, 0.6601, 0.5357], ["N", 0.8339, 0.0029, 0.5368], ["N", 0.6666, 0.1765, 0.5412], ["N", 0.8357, 0.5111, 0.5406], ["N", 0.0036, 0.8321, 0.5377], ["N", 0.9963, 0.3334, 0.5404], ["Ga", 0.168, 0.6665, 0.5018], ["Ga", 0.3341, 0.9991, 0.5011], ["Ga", 0.1676, 0.1671, 0.5007], ["Ga", 0.3293, 0.5001, 0.5005], ["Ga", 0.5014, 0.8343, 0.5021], ["Ga", 0.5007, 0.33, 0.5002], ["Ga", 0.6672, 0.6677, 0.4983], ["Ga", 0.8325, 0.0013, 0.4994], ["Ga", 0.6663, 0.1682, 0.5024], ["Ga", 0.8337, 0.5005, 0.502], ["Ga", 0.0015, 0.8325, 0.4996], ["Ga", 0.9986, 0.3333, 0.502], ["N", 0.0, 0.5, 0.4881], ["N", 0.1667, 0.8333, 0.4881], ["N", 0.0, 0.0, 0.4881], ["N", 0.1667, 0.3333, 0.4881], ["N", 0.3333, 0.6667, 0.4881], ["N", 0.3333, 0.1667, 0.4881], ["N", 0.5, 0.5, 0.4881], ["N", 0.6667, 0.8333, 0.4881], ["N", 0.5, 0.0, 0.4881], ["N", 0.6667, 0.3333, 0.4881], ["N", 0.8333, 0.6667, 0.4881], ["N", 0.8333, 0.1667, 0.4881], ["Ga", 0.0, 0.5, 0.4496], ["Ga", 0.1667, 0.8333, 0.4496], ["Ga", 0.0, 0.0, 0.4496], ["Ga", 0.1667, 0.3333, 0.4496], ["Ga", 0.3333, 0.6667, 0.4496], ["Ga", 0.3333, 0.1667, 0.4496], ["Ga", 0.5, 0.5, 0.4496], ["Ga", 0.6667, 0.8333, 0.4496], ["Ga", 0.5, 0.0, 0.4496], ["Ga", 0.6667, 0.3333, 0.4496], ["Ga", 0.8333, 0.6667, 0.4496], ["Ga", 0.8333, 0.1667, 0.4496], ["N", 0.1667, 0.6667, 0.437], ["N", 0.3333, 1.0, 0.437], ["N", 0.1667, 0.1667, 0.437], ["N", 0.3333, 0.5, 0.437], ["N", 0.5, 0.8333, 0.437], ["N", 0.5, 0.3333, 0.437], ["N", 0.6667, 0.6667, 0.437], ["N", 0.8333, 1.0, 0.437], ["N", 0.6667, 0.1667, 0.437], ["N", 0.8333, 0.5, 0.437], ["N", 0.0, 0.8333, 0.437], ["N", 1.0, 0.3333, 0.437], ["Ga", 0.1667, 0.6667, 0.3985], ["Ga", 0.3333, 1.0, 0.3985], ["Ga", 0.1667, 0.1667, 0.3985], ["Ga", 0.3333, 0.5, 0.3985], ["Ga", 0.5, 0.8333, 0.3985], ["Ga", 0.5, 0.3333, 0.3985], ["Ga", 0.6667, 0.6667, 0.3985], ["Ga", 0.8333, 1.0, 0.3985], ["Ga", 0.6667, 0.1667, 0.3985], ["Ga", 0.8333, 0.5, 0.3985], ["Ga", 0.0, 0.8333, 0.3985], ["Ga", 1.0, 0.3333, 0.3985], ["N", 0.0, 0.5, 0.3859], ["N", 0.1667, 0.8333, 0.3859], ["N", 0.0, 0.0, 0.3859], ["N", 0.1667, 0.3333, 0.3859], ["N", 0.3333, 0.6667, 0.3859], ["N", 0.3333, 0.1667, 0.3859], ["N", 0.5, 0.5, 0.3859], ["N", 0.6667, 0.8333, 0.3859], ["N", 0.5, 0.0, 0.3859], ["N", 0.6667, 0.3333, 0.3859], ["N", 0.8333, 0.6667, 0.3859], ["N", 0.8333, 0.1667, 0.3859], ["Ga", 0.0, 0.5, 0.3475], ["Ga", 0.1667, 0.8333, 0.3475], ["Ga", 0.0, 0.0, 0.3475], ["Ga", 0.1667, 0.3333, 0.3475], ["Ga", 0.3333, 0.6667, 0.3475], ["Ga", 0.3333, 0.1667, 0.3475], ["Ga", 0.5, 0.5, 0.3475], ["Ga", 0.6667, 0.8333, 0.3475], ["Ga", 0.5, 0.0, 0.3475], ["Ga", 0.6667, 0.3333, 0.3475], ["Ga", 0.8333, 0.6667, 0.3475], ["Ga", 0.8333, 0.1667, 0.3475], ["N", 0.1667, 0.6667, 0.3349], ["N", 0.3333, 1.0, 0.3349], ["N", 0.1667, 0.1667, 0.3349], ["N", 0.3333, 0.5, 0.3349], ["N", 0.5, 0.8333, 0.3349], ["N", 0.5, 0.3333, 0.3349], ["N", 0.6667, 0.6667, 0.3349], ["N", 0.8333, 1.0, 0.3349], ["N", 0.6667, 0.1667, 0.3349], ["N", 0.8333, 0.5, 0.3349], ["N", 0.0, 0.8333, 0.3349], ["N", 1.0, 0.3333, 0.3349], ["H", 0.3333, 1.0, 0.3148], ["H", 0.1667, 0.1667, 0.3148], ["H", 0.3333, 0.5, 0.3148], ["H", 0.5, 0.8333, 0.3148], ["H", 0.6667, 0.6667, 0.3148], ["H", 0.6667, 0.1667, 0.3148], ["H", 0.8333, 0.5, 0.3148], ["H", 0.0, 0.8333, 0.3148], ["H", 1.0, 0.3333, 0.3148], ["Ga", 0.0013, 0.5022, 0.0001], ["Ga", 0.1669, 0.8321, 0.0007], ["Ga", 0.9987, 0.0003, 0.9968], ["Ga", 0.1654, 0.3346, 0.9999], ["Ga", 0.3325, 0.6679, 0.0016], ["Ga", 0.333, 0.1675, 0.9962], ["Ga", 0.4958, 0.4925, 0.0014], ["Ga", 0.668, 0.8336, 0.9974], ["Ga", 0.5008, 0.0021, 0.0073], ["Ga", 0.6623, 0.3309, 0.9967], ["Ga", 0.8346, 0.6675, 0.0066], ["Ga", 0.838, 0.1688, 0.9985], ["N", 0.1673, 0.6676, 0.0135], ["N", 0.3335, 0.002, 0.0131], ["N", 0.1659, 0.1672, 0.011], ["N", 0.3313, 0.5004, 0.0136], ["N", 0.5027, 0.8343, 0.0128], ["N", 0.4972, 0.3268, 0.0127], ["N", 0.6649, 0.6659, 0.0121], ["N", 0.8327, 0.9986, 0.0112], ["N", 0.671, 0.1684, 0.0121], ["N", 0.8306, 0.4976, 0.0123], ["N", 0.0002, 0.8358, 0.0132], ["N", 0.0005, 0.3343, 0.0132], ["Ga", 0.1665, 0.6665, 0.0513], ["Ga", 0.3318, 0.0013, 0.0514], ["Ga", 0.1669, 0.167, 0.0497], ["Ga", 0.3319, 0.4989, 0.0513], ["Ga", 0.5007, 0.832, 0.0516], ["Ga", 0.499, 0.331, 0.0504], ["Ga", 0.6647, 0.6666, 0.0512], ["Ga", 0.834, 0.0002, 0.0497], ["Ga", 0.67, 0.1695, 0.051], ["Ga", 0.8327, 0.4977, 0.0511], ["Ga", 0.0013, 0.8359, 0.0515], ["Ga", 0.0007, 0.3332, 0.0509], ["N", 0.0, 0.5, 0.0637], ["N", 0.1667, 0.8333, 0.0637], ["N", 0.0, 0.0, 0.0637], ["N", 0.1667, 0.3333, 0.0637], ["N", 0.3333, 0.6667, 0.0637], ["N", 0.3333, 0.1667, 0.0637], ["N", 0.5, 0.5, 0.0637], ["N", 0.6667, 0.8333, 0.0637], ["N", 0.5, 0.0, 0.0637], ["N", 0.6667, 0.3333, 0.0637], ["N", 0.8333, 0.6667, 0.0637], ["N", 0.8333, 0.1667, 0.0637], ["Ga", 0.0, 0.5, 0.1021], ["Ga", 0.1667, 0.8333, 0.1021], ["Ga", 0.0, 0.0, 0.1021], ["Ga", 0.1667, 0.3333, 0.1021], ["Ga", 0.3333, 0.6667, 0.1021], ["Ga", 0.3333, 0.1667, 0.1021], ["Ga", 0.5, 0.5, 0.1021], ["Ga", 0.6667, 0.8333, 0.1021], ["Ga", 0.5, 0.0, 0.1021], ["Ga", 0.6667, 0.3333, 0.1021], ["Ga", 0.8333, 0.6667, 0.1021], ["Ga", 0.8333, 0.1667, 0.1021], ["N", 0.1667, 0.6667, 0.1147], ["N", 0.3333, 1.0, 0.1147], ["N", 0.1667, 0.1667, 0.1147], ["N", 0.3333, 0.5, 0.1147], ["N", 0.5, 0.8333, 0.1147], ["N", 0.5, 0.3333, 0.1147], ["N", 0.6667, 0.6667, 0.1147], ["N", 0.8333, 1.0, 0.1147], ["N", 0.6667, 0.1667, 0.1147], ["N", 0.8333, 0.5, 0.1147], ["N", 0.0, 0.8333, 0.1147], ["N", 1.0, 0.3333, 0.1147], ["Ga", 0.1667, 0.6667, 0.1532], ["Ga", 0.3333, 1.0, 0.1532], ["Ga", 0.1667, 0.1667, 0.1532], ["Ga", 0.3333, 0.5, 0.1532], ["Ga", 0.5, 0.8333, 0.1532], ["Ga", 0.5, 0.3333, 0.1532], ["Ga", 0.6667, 0.6667, 0.1532], ["Ga", 0.8333, 1.0, 0.1532], ["Ga", 0.6667, 0.1667, 0.1532], ["Ga", 0.8333, 0.5, 0.1532], ["Ga", 0.0, 0.8333, 0.1532], ["Ga", 1.0, 0.3333, 0.1532], ["N", 0.0, 0.5, 0.1658], ["N", 0.1667, 0.8333, 0.1658], ["N", 0.0, 0.0, 0.1658], ["N", 0.1667, 0.3333, 0.1658], ["N", 0.3333, 0.6667, 0.1658], ["N", 0.3333, 0.1667, 0.1658], ["N", 0.5, 0.5, 0.1658], ["N", 0.6667, 0.8333, 0.1658], ["N", 0.5, 0.0, 0.1658], ["N", 0.6667, 0.3333, 0.1658], ["N", 0.8333, 0.6667, 0.1658], ["N", 0.8333, 0.1667, 0.1658], ["Ga", 0.0, 0.5, 0.2043], ["Ga", 0.1667, 0.8333, 0.2043], ["Ga", 0.0, 0.0, 0.2043], ["Ga", 0.1667, 0.3333, 0.2043], ["Ga", 0.3333, 0.6667, 0.2043], ["Ga", 0.3333, 0.1667, 0.2043], ["Ga", 0.5, 0.5, 0.2043], ["Ga", 0.6667, 0.8333, 0.2043], ["Ga", 0.5, 0.0, 0.2043], ["Ga", 0.6667, 0.3333, 0.2043], ["Ga", 0.8333, 0.6667, 0.2043], ["Ga", 0.8333, 0.1667, 0.2043], ["N", 0.1667, 0.6667, 0.2169], ["N", 0.3333, 1.0, 0.2169], ["N", 0.1667, 0.1667, 0.2169], ["N", 0.3333, 0.5, 0.2169], ["N", 0.5, 0.8333, 0.2169], ["N", 0.5, 0.3333, 0.2169], ["N", 0.6667, 0.6667, 0.2169], ["N", 0.8333, 1.0, 0.2169], ["N", 0.6667, 0.1667, 0.2169], ["N", 0.8333, 0.5, 0.2169], ["N", 0.0, 0.8333, 0.2169], ["N", 1.0, 0.3333, 0.2169], ["H", 0.3333, 1.0, 0.2369], ["H", 0.1667, 0.1667, 0.2369], ["H", 0.3333, 0.5, 0.2369], ["H", 0.5, 0.8333, 0.2369], ["H", 0.6667, 0.6667, 0.2369], ["H", 0.6667, 0.1667, 0.2369], ["H", 0.8333, 0.5, 0.2369], ["H", 0.0, 0.8333, 0.2369], ["H", 1.0, 0.3333, 0.2369], ["O", 0.8928, 0.2483, 0.7223], ["O", 0.4602, 0.746, 0.7323], ["Ba", 0.8893, 0.3555, 0.6774], ["O", 0.1634, 0.8364, 0.9659], ["Ba", 0.6248, 0.6414, 0.8217], ["O", 0.7294, 0.2233, 0.9014], ["O", 0.642, 0.3143, 0.9622], ["O", 0.4716, 0.5081, 0.7831], ["O", 0.6026, 0.2114, 0.6823], ["O", 0.1998, 0.6388, 0.8785], ["Ba", 0.644, 0.8987, 0.6184], ["Ba", 0.0657, 0.142, 0.7201], ["O", 0.3545, 0.2851, 0.6455], ["O", 0.0159, 0.7232, 0.8484], ["Ba", 0.2714, 0.5587, 0.7853], ["Ba", 0.4496, 0.7013, 0.8784], ["O", 0.6059, 0.038, 0.7434], ["Ba", 0.3784, 0.252, 0.8064], ["O", 0.6623, 0.4059, 0.5898], ["Ba", 0.1032, 0.3332, 0.869], ["Ba", 0.6048, 0.1642, 0.8555], ["O", 0.3359, 0.0598, 0.8386], ["Al", 0.2309, 0.313, 0.6627], ["O", 0.0052, 0.3689, 0.9168], ["O", 0.3418, 0.1519, 0.5877], ["O", 0.1595, 0.2971, 0.5882], ["Al", 0.3271, 0.9924, 0.5991], ["O", 0.049, 0.541, 0.7147], ["O", 0.88, 0.8766, 0.6419], ["Al", 0.0019, 0.3551, 0.951], ["O", 0.2755, 0.3558, 0.6954], ["Al", 0.515, 0.4114, 0.865], ["Ba", 0.8973, 0.7569, 0.8861], ["O", 0.0816, 0.1393, 0.6641], ["Al", 0.6218, 0.9318, 0.8096], ["Ba", 0.6232, 0.4801, 0.9274], ["O", 0.8098, 0.097, 0.6517], ["Ba", 0.1047, 0.0595, 0.6161], ["Ba", 0.8477, 0.4724, 0.812], ["O", 0.9309, 0.5688, 0.6515], ["Ba", 0.2314, 0.0965, 0.8796], ["O", 0.0115, 0.524, 0.5893], ["Ba", 0.9722, 0.3131, 0.6147], ["Ba", 0.3244, 0.0836, 0.6836], ["O", 0.3055, 0.1253, 0.9614], ["Ba", 0.625, 0.973, 0.6936], ["O", 0.6237, 0.5897, 0.875], ["O", 0.3808, 0.1734, 0.7385], ["O", 0.1644, 0.8545, 0.5876], ["Al", 0.0152, 0.4079, 0.7375], ["Ba", 0.6838, 0.7463, 0.7563], ["O", 0.1317, 0.9329, 0.7215], ["O", 0.732, 0.5839, 0.7265], ["Ba", 0.6551, 0.2881, 0.7306], ["Al", 0.3378, 0.5013, 0.9536], ["Al", 0.501, 0.7599, 0.943], ["O", 0.6528, 0.8223, 0.9618], ["O", 0.9844, 0.0702, 0.88], ["Al", 0.0719, 0.5999, 0.855], ["O", 0.008, 0.5008, 0.965], ["O", 0.9269, 0.4268, 0.7653], ["O", 0.2006, 0.4351, 0.6458], ["Ba", 0.8295, 0.0469, 0.9205], ["O", 0.3078, 0.9917, 0.633], ["O", 0.4935, 0.8314, 0.7849], ["Ba", 0.5098, 0.1179, 0.9297], ["O", 0.4505, 0.7935, 0.6581], ["Ba", 0.8859, 0.6447, 0.6106], ["O", 0.7702, 0.9197, 0.7995], ["Ba", 0.8869, 0.7268, 0.6867], ["O", 0.0025, 0.98, 0.9615], ["O", 0.535, 0.838, 0.8375], ["O", 0.6654, 0.1093, 0.8097], ["Ba", 0.3931, 0.4511, 0.608], ["Al", 0.4635, 0.878, 0.7531], ["Ba", 0.1459, 0.6826, 0.9264], ["O", 0.9268, 0.4284, 0.8647], ["O", 0.8471, 0.9437, 0.6953], ["Al", 0.8984, 0.0116, 0.6634], ["O", 0.5179, 0.8853, 0.921], ["Al", 0.2508, 0.0031, 0.749], ["O", 0.8048, 0.8035, 0.5757], ["Ba", 0.9892, 0.6849, 0.7499], ["Ba", 0.2419, 0.6983, 0.6276], ["O", 0.8704, 0.1941, 0.9633], ["Ba", 0.2945, 0.8569, 0.8145], ["Ba", 0.4291, 0.4256, 0.735], ["O", 0.1674, 0.0114, 0.7784], ["O", 0.3519, 0.6657, 0.9654], ["O", 0.875, 0.5447, 0.9101], ["Ba", 0.9905, 0.9091, 0.8143], ["O", 0.1674, 0.3694, 0.9625], ["O", 0.4781, 0.9903, 0.5898], ["Ba", 0.2939, 0.6109, 0.6951], ["O", 0.1218, 0.569, 0.8237], ["O", 0.3516, 0.3831, 0.8518], ["Al", 0.8729, 0.3926, 0.8988], ["O", 0.4287, 0.5938, 0.9256], ["Ba", 0.5565, 0.2378, 0.6315], ["Al", 0.1508, 0.9728, 0.9502], ["O", 0.8462, 0.6852, 0.7918], ["O", 0.1574, 0.3887, 0.7481], ["O", 0.6004, 0.3862, 0.8369], ["O", 0.8078, 0.1079, 0.5871], ["O", 0.1469, 0.925, 0.9173], ["O", 0.4596, 0.4657, 0.967], ["Ba", 0.8272, 0.1504, 0.7719], ["O", 0.3034, 0.8773, 0.757], ["O", 0.3872, 0.6662, 0.5897], ["O", 0.4861, 0.2918, 0.8911]]}, "definitions": "The barrier for holes is the channel's valence edge less the insulator's, and that for electrons is the insulator's conduction edge less the channel's. By our own rule, the glass's valence edge passes over one filled level for every 20 anions, which in oxides usually puts it 0.2 to 0.7 eV under the highest, and with nitrogen can put it further. Its conduction edge passes over up to as many empty levels that are spread over fewer than ten atoms.", "run_times": ["r²SCAN and HSE06 on the channel's crystal (4 atoms): 11 s on 16 vCPUs (Intel Xeon).", "melt, quench and vibrations of the glass with PET-MAD, 6 runs (99 atoms): 1,815 to 1,906 s each on 4 vCPUs (AMD EPYC).", "r²SCAN relaxation of the glass in the DFT code, 6 runs (99 atoms): 139 to 745 s each on 16 vCPUs (AMD EPYC, Intel Xeon).", "levels of the glass in the DFT code, once with HSE06 and twice with dielectric-dependent PBE0, 6 runs (99 atoms): 243 to 497 s each on 16 vCPUs (AMD EPYC, Intel Xeon).", "melt and quench of the insulator on the channel with PET-MAD, 10 runs (278 atoms): 665 to 1,303 s each on 16 vCPUs (AMD EPYC, Intel Xeon).", "r²SCAN relaxation of the stack in the DFT code, 10 runs (368 atoms): 548 to 1,265 s each on 16 vCPUs (AMD EPYC, Intel Xeon)."]}